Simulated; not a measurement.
{"formula": "ScZrGe4", "space_group": "Amm2", "property": "electric field gradients and quadrupole couplings", "method": {"name": "r²SCAN", "program": "dft", "known_error": "In our tests on 74 crystals, 83 quadrupole couplings of various elements lay typically 10% from the measured ones, and within 25% four times in five, though small ones can be far off."}, "notes": ["The gradients are for atoms at rest. Vzz is the tensor's principal value of largest size. A coupling is the size of eQVzz/h, for the isotope's tabulated quadrupole moment Q (Stone, IAEA, INDC(NDS)-0833, 2021). A site's number counts its element's sites in the structure's order."], "caution": "Some of these results are doubtful; see the notes after them.", "structure": {"cell": {"a": 3.767, "b": 3.827, "c": 15.238}, "sites": [["Sc", "2a", 0, 0, 0], ["Zr", "2b", 0.5, 0, 0.2108], ["Ge", "2a", 0, 0, 0.3558], ["Ge", "2a", 0, 0, 0.6603], ["Ge", "2b", 0.5, 0, 0.5484], ["Ge", "2b", 0.5, 0, 0.854]], "relaxed_in": "r²SCAN", "starting_structure": "a calculated one, made by putting other elements into a structure from the Materials Project or the Crystallography Open Database and relaxing it with the learned potential PET-OMat"}, "values": {"sites": {"Sc": {"Vzz_1e21_V_per_m2": -0.72, "asymmetry": 0.55, "Vzz_axis": "along a", "isotope": "45Sc", "quadrupole_coupling_size_MHz": 3.82, "highest_NQR_line_MHz": 0.792}, "Zr": {"Vzz_1e21_V_per_m2": -1.82, "asymmetry": 0.08, "isotope": "91Zr", "quadrupole_coupling_size_MHz": 7.74, "highest_NQR_line_MHz": 2.32}, "Ge1": {"Vzz_1e21_V_per_m2": -13.1, "asymmetry": 0.11, "isotope": "73Ge", "quadrupole_coupling_size_MHz": 62.0, "highest_NQR_line_MHz": 10.3}, "Ge2": {"Vzz_1e21_V_per_m2": 10.9, "asymmetry": 0.73, "isotope": "73Ge", "quadrupole_coupling_size_MHz": 51.6, "highest_NQR_line_MHz": 8.22}, "Ge3": {"Vzz_1e21_V_per_m2": 11.3, "asymmetry": 0.76, "isotope": "73Ge", "quadrupole_coupling_size_MHz": 53.6, "highest_NQR_line_MHz": 8.5}, "Ge4": {"Vzz_1e21_V_per_m2": -12.1, "asymmetry": 0.08, "isotope": "73Ge", "quadrupole_coupling_size_MHz": 57.6, "highest_NQR_line_MHz": 9.59}}}, "ground_state": {"method": "r²SCAN", "program": "dft", "energy_above_hull_meV_per_atom": 0, "magnetic_order": "none"}, "notes_on_the_results": {"notes": ["At Zr, Ge1, Ge2, Ge3 and Ge4, a coarser mesh of k-points may change the gradient by up to a quarter, or by 0.04 × 10²¹ V/m² where it is small."]}, "run_times": {"this_property": ["r²SCAN single point with electric field gradients (6 atoms, 3,528 k-points): 23 s on 16 vCPUs (AMD EPYC).", "r²SCAN single point with electric field gradients (6 atoms, 1,728 k-points): 47 s on 4 vCPUs (AMD EPYC).", "Together these used 9.3 vCPU-minutes."]}}